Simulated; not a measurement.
{"formula": "RbHB2P2O9", "space_group": "P2_1/c", "property": "lattice thermal conductivity", "of": {"temperature_K": 600}, "method": {"name": "the phonons' Boltzmann equation with three-phonon, four-phonon and isotope scattering, and wave-like tunnelling between branches, on forces from r²SCAN", "program": "The DFT code, phono3py 4.13 and FourPhonon 1.3, with our own scripts for the force constants", "known_error": "In our test of r²SCAN near 300 K on 7 crystals with such strongly damped phonons, it was typically a factor of 1.4 from the measured value, and mostly too low. None of those was a metal or a magnet, or held hydrogen."}, "notes": ["The crystal is taken as perfectly ordered, and any mixing of its elements on one kind of site, as in a solid solution, would usually lower the conductivity, and greatly if their masses differ widely.", "The conductivity is a mean over directions, for the perfect lattice as it is at 0 K, whether or not that survives to this temperature.", "The force constants were fitted to the forces in 70 randomly displaced supercells, with Born charges found by perturbation theory with r²SCAN.", "The strongest bonds set the cubic forces' share, which says little of a loosely held atom.", "The carriers' medians are weighted by the heat that each mode carries, and that of the free path needn't be the product of the other two. These medians follow whichever modes still carry the heat, so more scattering can raise them.", "Branches are counted from the lowest at each wavevector.", "The phonons' mesh has 75 wavevectors, and a listed mode's share of the heat is that of all its equivalent wavevectors together. The modes nearest Γ also stand for the longer waves that the mesh misses, so their shares, and those of the lowest frequencies, depend on the mesh. The four-phonon rates are sampled at random, so the lifetime and share of a mode that is scattered mostly that way can be far off.", "Tunnelling between branches is in the conductivity, and is left out of the shares of the heat and of the medians.", "Hydrogen's zero-point motion is large, and its effect on the force constants is left out. In our test, r²SCAN gave LiH 1.5 times its measured conductivity, and NaH 3 times a pressed pellet's.", "Wavevectors q are in the reciprocal axes of the conventional cell.", "The remaining notes are on the crystal's structure and ground state.", "The gap in r²SCAN is typically 20 to 30% too narrow, by our tests."], "caution": "Some of these results are doubtful; see the notes after them.", "structure": {"cell": {"a": 6.767, "b": 12.22, "c": 8.82, "beta": 97.46}, "sites": [["Rb", "4e", 0.2329, 0.1184, 0.1871], ["H", "4e", 0.2764, 0.5235, 0.4129], ["B", "4e", 0.1146, 0.6353, 0.9669], ["B", "4e", 0.4335, 0.6355, 0.8601], ["P", "4e", 0.2081, 0.036, 0.6797], ["P", "4e", 0.3753, 0.7103, 0.5578], ["O", "4e", 0.0971, 0.1358, 0.6046], ["O", "4e", 0.1189, 0.5721, 0.1151], ["O", "4e", 0.1568, 0.7501, 0.5131], ["O", "4e", 0.1837, 0.0358, 0.8514], ["O", "4e", 0.2422, 0.5915, 0.8683], ["O", "4e", 0.4024, 0.5987, 0.4953], ["O", "4e", 0.4282, 0.0432, 0.6567], ["O", "4e", 0.4393, 0.7155, 0.7321], ["O", "4e", 0.4893, 0.2001, 0.5018]], "relaxed_in": "r²SCAN", "starting_structure": "a calculated one from the Materials Project"}, "values": {"conductivity_W_per_m_K": 1.3, "conductivity_by_axis_W_per_m_K": {"a": 1.5, "b": 1.2, "c": 1.3}, "principal_conductivities_W_per_m_K": [1.2, 1.2, 1.6], "isotopically_pure_conductivity_W_per_m_K": 1.3, "conductivity_in_100_nm_grains_W_per_m_K": 1.3, "conductivity_by_axis_within_one_100_nm_grain_W_per_m_K": {"a": 1.5, "b": 1.2, "c": 1.3}, "frequency_below_which_heat_is_carried_in_100_nm_grains_cm-1": {"50%": 217, "90%": 613}, "percent_of_heat_by_the_lowest_three_branches_in_100_nm_grains": 19, "lattice_thermal_diffusivity_mm2_per_s": 0.48, "isochoric_heat_capacity_MJ_per_m3_K": 2.73, "heat_carriers": {"median_free_path_nm": 0.61, "median_speed_km_per_s": 1.4, "median_lifetime_ps": 0.43, "percent_of_heat_capacity_that_carries_half_the_heat": 10.0}, "frequency_below_which_heat_is_carried_cm-1": {"50%": 211, "90%": 610}, "percent_of_heat_by_frequency_cm-1": {"0 to 100": 29, "100 to 200": 20, "200 to 300": 12, "300 to 400": 9, "400 to 500": 9, "500 to 600": 9, "600 to 700": 3, "700 to 800": 2, "800 to 900": 2, "over 900": 4}, "percent_of_heat_by_branch": {"1": 9, "2": 9, "3": 2, "4": 0, "5": 0, "6": 0, "7 to 180": 79}, "modes_that_carry_the_most_heat": [{"branch": 1, "at": "q = (1/5, 0, 0)", "equivalent_wavevectors": 2, "frequency_cm-1": 28, "speed_km_per_s": 2.6, "lifetime_ps": 5.6, "percent_of_heat": 3.3}, {"branch": 2, "at": "q = (0, 0, 1/5)", "equivalent_wavevectors": 2, "frequency_cm-1": 23, "speed_km_per_s": 3.0, "lifetime_ps": 5.2, "percent_of_heat": 3.0}, {"branch": 2, "at": "q = (1/5, 0, 0)", "equivalent_wavevectors": 2, "frequency_cm-1": 32, "speed_km_per_s": 2.5, "lifetime_ps": 3.3, "percent_of_heat": 1.8}, {"branch": 2, "at": "q = (0, 1/3, 0)", "equivalent_wavevectors": 2, "frequency_cm-1": 32, "speed_km_per_s": 2.8, "lifetime_ps": 2.1, "percent_of_heat": 1.5}, {"branch": 1, "at": "q = (1/5, 1/3, 0)", "equivalent_wavevectors": 4, "frequency_cm-1": 34, "speed_km_per_s": 2.1, "lifetime_ps": 2.1, "percent_of_heat": 1.4}, {"branch": 1, "at": "q = (0, 1/3, 0)", "equivalent_wavevectors": 2, "frequency_cm-1": 24, "speed_km_per_s": 2.5, "lifetime_ps": 1.4, "percent_of_heat": 0.8}, {"branch": 1, "at": "q = (1/5, 1/3, −1/5)", "equivalent_wavevectors": 4, "frequency_cm-1": 39, "speed_km_per_s": 1.7, "lifetime_ps": 2.0, "percent_of_heat": 0.7}, {"branch": 2, "at": "q = (0, 1/3, 1/5)", "equivalent_wavevectors": 4, "frequency_cm-1": 34, "speed_km_per_s": 1.4, "lifetime_ps": 2.5, "percent_of_heat": 0.7}], "heat_capacity_weighted_anharmonic_linewidth_percent_of_frequency": 6.8, "that_linewidth_without_four_phonon_scattering_percent": 3.7, "cubic_forces_at_classical_thermal_displacements_percent_of_harmonic": 18, "four_phonon_percent_of_heat_carrying_phonons_scattering": 30, "tunnelling_percent_of_conductivity": 73}, "ground_state": {"method": "r²SCAN", "program": "dft", "energy_above_hull_meV_per_atom": 0, "magnetic_order": "none"}, "notes_on_the_results": {"notes": ["The direction of the lowest principal value lies along b.", "The conductivity would be 17% higher without four-phonon scattering, and unchanged in the relaxation-time approximation.", "The grains' walls are taken to scatter every phonon. The conductivity in grains includes 0.97 W/(m K) of tunnelling, which was calculated again with the walls' scattering added to the modes' widths. The values by axis within one grain include tunnelling.", "Tunnelling isn't calculated again for the mean values without four-phonon scattering and with one isotope of each element, but is held at 0.97 W/(m K).", "By the fitted force constants, the lowest optical mode at Γ is 51 cm⁻¹, with 81% of its kinetic energy on Rb and 14% on O; and the lowest mode of the waves that double the cell, at q = (0, 1/2, 0), is 34 cm⁻¹, moving the atoms mostly along c, with 43% of its kinetic energy on Rb, 37% on O and 14% on P. Under 40 cm⁻¹ the fit can be off by tens of cm⁻¹, and can hide a weak instability. A mode can be low because its atoms are heavy, so these shares needn't show which atom is held most loosely.", "At 600 K its phonons are strongly damped. Heat then also shifts their frequencies, which is left out, and can change the value by a third or more.", "A separate calculation of its harmonic spectrum, by frozen waves, found no imaginary mode at its own wavevectors."]}, "run_times": {"this_property": ["Drawing of randomly displaced supercells: 9 s on 4 vCPUs (AMD EPYC).", "r²SCAN single point, 74 runs: from 6 s (240 atoms, 1 k-point) to 2.3 min (300 atoms, 4 k-points) on 16 vCPUs, summing to 48 min.", "r²SCAN DFPT permittivity and Born charges with their ground state (60 atoms, 20 k-points, further k-points of its own for the field's response): 30 s on 16 vCPUs (AMD EPYC).", "phono3py and FourPhonon, phonon Boltzmann transport with three-phonon scattering and randomly sampled four-phonon processes, after a fit of force constants to given forces (60 atoms, 75 three-phonon q-points): 29 min on 32 vCPUs (AMD EPYC).", "Together these used 28 vCPU-hours."]}}